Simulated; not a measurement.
{"series": "Permittivity and gap: rutile TiO₂ with n times 1 N for O and 1 interstitial H, in the lowest arrangement found, stress-free", "what_changes": "the share", "about": "These values are gathered from the members' own records, and the series may have further members that aren't given here. A pair of members is compared in the methods that have both. The methods disagree on it if two put it in opposite orders, each by more than any stated margin, and it's otherwise too close to tell if one is within that margin. Signs are counted likewise. A percentage is null where the mean size is within the margin. Agreement between methods doesn't show that they're right.", "quantities": [{"quantity": "1000 over the mean static permittivity", "methods_and_checks": [{"for": ["n = 0"], "about": "DFT in VASP at 0 K, in small ordered cells, from structures that the learned potential PET-MAD proposed. Each functional has its own relaxations. A ferroelectric cell's permittivity is that of one frozen domain. So a dopant or strain that makes it more polar can lower it here, and yet raise it at room temperature, by bringing the Curie point nearer. No such permittivity has a check against measurements. Of the checks against measurements that bear on such cells, r²SCAN+rVV10 passed 1 and missed 2, as the members' records say. Undoped rutile TiO₂ is much too soft here. Its permittivity in r²SCAN+rVV10 is about 270 along a and 440 along c, against a measured 90 and 167 at room temperature, and 115 and 251 at 4 K (Samara and Peercy). So it probably turns polar too readily with strain or dopants. In PBEsol even the stress-free crystal distorts, by its vibration at (½, ½, ¼), which the real one doesn't."}, {"for": ["n = 1 in 16 formula units, Ti₁₆HO₃₁N", "n = 1 in 8 formula units, Ti₈HO₁₅N"], "about": "DFT in VASP at 0 K, in small ordered cells, from structures that the learned potential PET-MAD proposed. Each functional has its own relaxations. A ferroelectric cell's permittivity is that of one frozen domain. So a dopant or strain that makes it more polar can lower it here, and yet raise it at room temperature, by bringing the Curie point nearer. No such permittivity has a check against measurements. Of the checks against measurements that bear on such cells, r²SCAN+rVV10 passed 1 and missed 3, as the members' records say. It missed the check of changes with doping and alloying. A doped cell is one arrangement in one shape of cell, either of which can decide the sign of a change. Undoped rutile TiO₂ is much too soft here. Its permittivity in r²SCAN+rVV10 is about 270 along a and 440 along c, against a measured 90 and 167 at room temperature, and 115 and 251 at 4 K (Samara and Peercy). So it probably turns polar too readily with strain or dopants. In PBEsol even the stress-free crystal distorts, by its vibration at (½, ½, ¼), which the real one doesn't."}], "members": [{"member": "n = 0", "note": "Its own record lists a doubt.", "r²SCAN+rVV10": 3.1, "PBEsol": 2.1, "LDA": 4.1}, {"member": "n = 1 in 16 formula units, Ti₁₆HO₃₁N", "note": "By formal charges, its ions' shifts give a polarisation in µC/cm² of 9.2 in r²SCAN+rVV10, 11.1 in PBEsol and 8 in the LDA. Its own record lists a doubt.", "r²SCAN+rVV10": 4.5, "PBEsol": 3.3, "LDA": 5.5}, {"member": "n = 1 in 8 formula units, Ti₈HO₁₅N", "note": "By formal charges, its ions' shifts give a polarisation in µC/cm² of 14.3 in r²SCAN+rVV10, 17.3 in PBEsol and 11 in the LDA. In PBEsol a direction is too flat to resolve, so the value may be as low as 0. Its own record lists a doubt.", "r²SCAN+rVV10": 4.8, "PBEsol": 3.6, "LDA": 5.2}], "agreement": {"margin": 0.3, "all methods": {"on_each_member's_sign": {"agree": 3, "disagree": 0}, "on_each_pair's_order": {"agree": 2, "disagree": 0, "too_close_to_tell": 1}}, "PBEsol against r²SCAN+rVV10": {"on_each_member's_sign": {"agree": 3, "disagree": 0}, "on_each_pair's_order": {"agree": 2, "disagree": 0, "too_close_to_tell": 1}, "mean_difference": -1.13, "mean_absolute_difference_as_percent_of_the_mean_size": 27.4, "mean_absolute_difference_in_changes_between_members_as_percent_of_their_mean_size": 11.8}, "LDA against r²SCAN+rVV10": {"on_each_member's_sign": {"agree": 3, "disagree": 0}, "on_each_pair's_order": {"agree": 2, "disagree": 0, "too_close_to_tell": 1}, "mean_difference": 0.8, "mean_absolute_difference_as_percent_of_the_mean_size": 19.4, "mean_absolute_difference_in_changes_between_members_as_percent_of_their_mean_size": 35.3}}}, {"quantity": "the permittivity between fields of ±1 MV/cm along the most polarisable axis", "methods_and_checks": [{"for": ["n = 0"], "about": "DFT in VASP at 0 K, in small ordered cells, from structures that the learned potential PET-MAD proposed. Each functional has its own relaxations. Of the checks against measurements that bear on such cells, r²SCAN+rVV10 passed none and missed 1, as the members' records say."}, {"for": ["n = 1 in 16 formula units, Ti₁₆HO₃₁N", "n = 1 in 8 formula units, Ti₈HO₁₅N"], "about": "DFT in VASP at 0 K, in small ordered cells, from structures that the learned potential PET-MAD proposed. Each functional has its own relaxations. Of the checks against measurements that bear on such cells, r²SCAN+rVV10 passed none and missed 1, as the members' records say. A doped cell is one arrangement in one shape of cell, either of which can decide the sign of a change."}], "members": [{"member": "n = 0", "note": "Its own record lists a doubt.", "r²SCAN+rVV10": 304.0, "PBEsol": 415.0, "LDA": 272.0}, {"member": "n = 1 in 16 formula units, Ti₁₆HO₃₁N", "note": "Its own record lists a doubt.", "r²SCAN+rVV10": 261.0, "PBEsol": 350.0, "LDA": 232.0}, {"member": "n = 1 in 8 formula units, Ti₈HO₁₅N", "note": "Its own record lists a doubt.", "r²SCAN+rVV10": 252.0, "PBEsol": 331.0, "LDA": 226.0}], "agreement": {"margin": 8.2, "all methods": {"on_each_member's_sign": {"agree": 3, "disagree": 0}, "on_each_pair's_order": {"agree": 2, "disagree": 0, "too_close_to_tell": 1}}, "PBEsol against r²SCAN+rVV10": {"on_each_member's_sign": {"agree": 3, "disagree": 0}, "on_each_pair's_order": {"agree": 3, "disagree": 0}, "mean_difference": 93.0, "mean_absolute_difference_as_percent_of_the_mean_size": 34.1, "mean_absolute_difference_in_changes_between_members_as_percent_of_their_mean_size": 61.5}, "LDA against r²SCAN+rVV10": {"on_each_member's_sign": {"agree": 3, "disagree": 0}, "on_each_pair's_order": {"agree": 2, "disagree": 0, "too_close_to_tell": 1}, "mean_difference": -29.0, "mean_absolute_difference_as_percent_of_the_mean_size": 10.6, "mean_absolute_difference_in_changes_between_members_as_percent_of_their_mean_size": 11.5}}}, {"quantity": "the gap, in eV", "methods_and_checks": [{"for": ["n = 0"], "about": "DFT in VASP at 0 K, in small ordered cells, from structures that the learned potential PET-MAD proposed. Each functional has its own relaxations, but for the hybrids and any G₀W₀, which are on the r²SCAN+rVV10 structures. Of the checks against measurements that bear on such cells, HSE06 passed 1 and missed none, as the members' records say."}, {"for": ["n = 1 in 16 formula units, Ti₁₆HO₃₁N", "n = 1 in 8 formula units, Ti₈HO₁₅N"], "about": "DFT in VASP at 0 K, in small ordered cells, from structures that the learned potential PET-MAD proposed. Each functional has its own relaxations, but for the hybrids and any G₀W₀, which are on the r²SCAN+rVV10 structures. Of the checks against measurements that bear on such cells, HSE06 passed 1 and missed none, as the members' records say. A doped cell is one arrangement in one shape of cell, either of which can decide the sign of a change."}], "members": [{"member": "n = 0", "note": "Its own record lists a doubt.", "r²SCAN+rVV10": 2.21, "PBEsol": 1.87, "LDA": 1.84, "HSE06": 3.4, "dielectric-dependent hybrid": 3.0, "G₀W₀": 3.56}, {"member": "n = 1 in 16 formula units, Ti₁₆HO₃₁N", "note": "Its own record lists a doubt.", "r²SCAN+rVV10": 2.29, "PBEsol": 1.95, "LDA": 1.93, "HSE06": 3.47, "dielectric-dependent hybrid": 3.08}, {"member": "n = 1 in 8 formula units, Ti₈HO₁₅N", "note": "Its own record lists a doubt.", "r²SCAN+rVV10": 2.46, "PBEsol": 2.1, "LDA": 2.0, "HSE06": 3.54, "dielectric-dependent hybrid": 3.17}], "agreement": {"margin": 0.02, "all methods": {"on_each_member's_sign": {"agree": 3, "disagree": 0}, "on_each_pair's_order": {"agree": 3, "disagree": 0}}, "PBEsol against r²SCAN+rVV10": {"on_each_member's_sign": {"agree": 3, "disagree": 0}, "on_each_pair's_order": {"agree": 3, "disagree": 0}, "mean_difference": -0.347, "mean_absolute_difference_as_percent_of_the_mean_size": 14.9, "mean_absolute_difference_in_changes_between_members_as_percent_of_their_mean_size": 8.0}, "LDA against r²SCAN+rVV10": {"on_each_member's_sign": {"agree": 3, "disagree": 0}, "on_each_pair's_order": {"agree": 3, "disagree": 0}, "mean_difference": -0.397, "mean_absolute_difference_as_percent_of_the_mean_size": 17.1, "mean_absolute_difference_in_changes_between_members_as_percent_of_their_mean_size": 40.0}, "HSE06 against r²SCAN+rVV10": {"on_each_member's_sign": {"agree": 3, "disagree": 0}, "on_each_pair's_order": {"agree": 3, "disagree": 0}, "mean_difference": 1.15, "mean_absolute_difference_as_percent_of_the_mean_size": 49.6, "mean_absolute_difference_in_changes_between_members_as_percent_of_their_mean_size": 44.0}, "dielectric-dependent hybrid against r²SCAN+rVV10": {"on_each_member's_sign": {"agree": 3, "disagree": 0}, "on_each_pair's_order": {"agree": 3, "disagree": 0}, "mean_difference": 0.763, "mean_absolute_difference_as_percent_of_the_mean_size": 32.9, "mean_absolute_difference_in_changes_between_members_as_percent_of_their_mean_size": 32.0}}}]}